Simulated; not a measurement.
{"formula": "Y2IrGa3", "space_group": "Cm", "property": "orbital make-up of the electronic states", "method": {"name": "r²SCAN, with Löwdin's projections of the states", "program": "our DFT code", "known_error": "In our tests on 61 crystals, our DFT code and VASP agreed within 0.05 eV on a centre and 1 point on a share nine times in ten, but another choice of orbitals often changes a share by 10 to 60% of itself, and typically moves a centre by 0.1 eV, or by 0.3 for an early metal's d and 0.7 for a metal's p."}, "notes": ["Our DFT code projects the states on free atoms' orbitals, made orthogonal by Löwdin's method, and our own script averages over energy, so counts and shares are approximate.", "A shell's centre is the mean energy of the middle 80% of its filled states, over all its element's atoms, and its marks are the means around their 10% and 90% points. Its count includes its share of the bonds, so a formally empty shell has one too.", "Energies are from the Fermi level, and states are counted down to −12 eV, or −17 for Y 4d, Ga 4s and Ga 4p. A shell may have gaps between its marks, so its centre is a mean and needn't be a level. Weight in a distant band can pull a mark far out, and the centre too.", "Densities of states are of both spins, and are converged to about 5%, except beside narrow peaks and in dips. Those at the Fermi level are averaged over about 0.1 eV, so beside a steep edge they take in its tail.", "The rest of the states lies in shells that aren't named, such as most elements' outer s, or in no orbital, as between the atoms. Most metals' empty p shells aren't projected on, so their neighbours' counts and shares take in part of that weight.", "The d shell of Y is wide enough to take in part of the neighbours' states, so its weight in the filled states and at the Fermi level can be too high.", "These states are calculated without spin–orbit coupling, which would split Ir 5d."], "values": {"filled_shells": {"Y 4d": {"electrons_per_atom": 2.0, "centre_eV": -2.51, "lower_mark_eV": -6.7, "upper_mark_eV": -0.3}, "Ir 5d": {"electrons_per_atom": 8.1, "centre_eV": -2.57, "lower_mark_eV": -4.0, "upper_mark_eV": -1.1}, "Ga 4s": {"electrons_per_atom": 1.1, "centre_eV": -6.82, "lower_mark_eV": -9.2, "upper_mark_eV": -2.5}, "Ga 4p": {"electrons_per_atom": 2.2, "centre_eV": -2.97, "lower_mark_eV": -7.0, "upper_mark_eV": -0.6}}, "states_at_the_fermi_level_per_eV_per_atom": 0.56, "mean_states_per_eV_per_atom_in_ranges_from_the_fermi_level": {"−1.5 to 0 eV": 0.57, "−0.3 to 0 eV": 0.51, "0 to 0.3 eV": 0.51, "0 to 1.5 eV": 0.46}, "shares_at_the_fermi_level_percent": {"Y 4d": 44, "Ga 4p": 31, "Ir 5d": 14, "Ga 4s": 4, "the rest": 7}, "states_at_the_fermi_level_per_eV_per_atom_of_its_element": {"Y 4d": 0.74, "Ir 5d": 0.49, "Ga 4s": 0.041, "Ga 4p": 0.35}}, "structure": {"cell": {"a": 10.404, "b": 4.275, "c": 7.104, "beta": 131.51}, "sites": [["Y", "2a", 0, 0, 0], ["Y", "2a", 0.0975, 0, 0.6061], ["Ir", "2a", 0.3885, 0, 0.6092], ["Ga", "2a", 0.3805, 0, 0.2163], ["Ga", "2a", 0.7039, 0, 0.0017], ["Ga", "2a", 0.7186, 0, 0.4175]], "relaxed_in": "r²SCAN", "starting_structure": "a calculated one from the Alexandria database"}, "ground_state": {"method": "r²SCAN", "program": "our DFT code", "energy_above_hull_meV_per_atom": 36, "magnetic_order": "none"}, "notes_on_the_results": {"notes": ["Within 1.5 eV of the Fermi level the density of states, per eV and atom and averaged over about 0.1 eV, is highest (0.72) at +0.90 eV. Within 1.5 eV of the Fermi level it is lowest (0.29) at +1.30 eV."]}, "run_times": {"this_property": ["Our DFT code, r²SCAN single point with density of states (6 atoms, 10×10×10 k-mesh, 18×18×18 k-mesh for the density of states): 91 s on 16 vCPUs (AMD EPYC)."]}}